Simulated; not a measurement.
{"formula": "Sr6Al2Bi", "space_group": "Immm", "property": "plasma frequency and Fermi velocity", "method": {"name": "r²SCAN", "program": "The DFT code and BoltzTraP2 26.3.1", "known_error": "In our tests on 28 metals, its plasma frequencies missed the measured ones by 13% in the median and were mostly too high, most of all in the magnets Fe and FeSn, at 1.7 and 2.6 times the measured."}, "notes": ["BoltzTraP2 interpolated the bands from 365 irreducible k-points. The sums over the Fermi surface are at 300 K, without spin–orbit coupling. The plasma frequency is Drude's, unscreened. All electrons are taken to have one mean free path λ, which isn't calculated. Correlations that make electrons heavier are left out.", "These are the figures of the magnetic order that is given, and can change much with that order."], "caution": "The crystal's structure or ground state is in some doubt; see the notes after the results.", "values": {"plasma_frequency_eV": 1.31, "rms_fermi_velocity_1e5_m_per_s": 2.36, "resistivity_times_mean_free_path_1e-16_ohm_m2": 74.9, "lowest_plasma_frequency_eV": 1.09, "highest_plasma_frequency_eV": 1.58, "resistivity_times_mean_free_path_along_best_axis_1e-16_ohm_m2": 56.5, "resistivity_times_mean_free_path_along_worst_axis_1e-16_ohm_m2": 102, "spin_polarisation_of_current_percent": 33}, "structure": {"cell": {"a": 10.646, "b": 11.233, "c": 11.963}, "sites": [["Sr", "8l", 0, 0.2929, 0.2339], ["Sr", "8m", 0.2006, 0, 0.1694], ["Sr", "8n", 0.2705, 0.3184, 0], ["Al", "4g", 0, 0.1296, 0], ["Al", "4i", 0, 0, 0.3911], ["Bi", "2b", 0, 0.5, 0.5], ["Bi", "2d", 0.5, 0, 0.5]], "relaxed_in": "r²SCAN", "starting_structure": "a calculated one from the Alexandria database"}, "ground_state": {"method": "r²SCAN", "program": "dft", "energy_above_hull_meV_per_atom": 90, "magnetic_order": "ferromagnetic"}, "notes_on_the_results": {"notes": ["The plasma frequency is 1.58 eV along b, 1.20 along c and 1.09 along a, with a root mean square of 1.31.", "The resistivity times λ is 56.5 × 10⁻¹⁶ Ω m² along b, 79.6 along c and 102 along a, with a harmonic mean of 74.9.", "The mean plasma frequency is 1.07 eV for the majority spin and 0.76 eV for the minority spin, which add in squares. In these sums the two spins have 0.32 and 0.14 states per eV and atom, with root-mean-square velocities of 2.32 and 2.47 × 10⁵ m/s. With one relaxation time, the current's spin polarisation is 33%, in favour of the majority spin.", "The remaining notes are on the crystal's structure and ground state.", "DFT often gives a metal weak moments that the real one lacks, so this one's may not be real."]}, "run_times": {"this_property": ["r²SCAN single point with band energies, 7 runs (18 atoms, 5×5×5 k-mesh, spin-polarised): from 55 s (bands at 25 k-points) to 2.5 min (bands at 365 k-points) on 16 vCPUs, summing to 12 min.", "BoltzTraP2, band interpolation and Boltzmann transport, 4 runs (18 atoms, 18 bands): from 3 s (25 irreducible k-points) to 6 s (365 irreducible k-points) on 4 vCPUs (Intel Xeon), summing to 18 s.", "Together these used 3.3 vCPU-hours."]}}